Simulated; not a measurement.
{"material": "amorphous Ta₆₈Ga₁₇Ge₁₅ oxide", "family": "optical oxide films and glasses", "design": {"base": "Ta", "second": "Ge", "second_percent": 15, "third": "Ga", "third_percent": 17, "fourth": null, "fourth_percent": 0}, "nominal_atomic_percent": {"Ga": 5.22, "Ge": 4.61, "O": 69.28, "Ta": 20.89}, "method": "One cell of this glass, which learned potentials quenched from the melt and DFT then relaxed. One cell's values scatter about the glass's. Springs kept the hot anions from pairing. So fast a quench leaves more disorder than a real glass has, and the composition may really crystallise or unmix. VASP then calculated the cells in r²SCAN+rVV10 at one k-point, without spin. A cell counts as relaxed if no force is over 0.15 eV/Å. A learned potential proposes how the ions follow a strain or a field, and directions in which it slides are pinned. That can leave one cell's modulus a fifth too high. The moduli are Voigt's averages, an upper bound. Neighbours are counted within 1.32 times the cation's usual distance to its three nearest anions, and their means are over the cations. The mean bond length averages each kind of bond's median. The formation energy is from the elements' crystals and molecules, whose runs had their own cutoff and k-meshes, with no correction. The electrons' responses are plain r²SCAN's. The spectrum is of independent electrons on a finer mesh, with the empty bands raised by HSE06's shift. Tauc's line is fitted where α is 30,000 to 200,000 per cm, and no gap is given where it ends well below the cells' lowest transitions. The index is at 633 nm, from ε∞ in a finite field, with that spectrum's dispersion.", "check_against_measurements": {"summary": "Against measurements on dense films and bulk glasses of oxides and oxynitrides, this method's mean error, and its root-mean-square error in a change, were: density 1% low and 5% (45 cases); Young's modulus 18% low and 21% (29 cases); index 1% high and 3% (34 cases); dielectric constant κ 3% low and 37% (76 cases); Tauc gap 13% low and 23% (31 cases, and 1 with no value). Over amorphous materials of all sorts, they were 1% high and 2% for 50 bond lengths, and 1% high and 13% for 53 coordination numbers. No formation energy or thermal conductivity was compared.", "properties": {"density": {"bar": "met", "least_change_taken_as_resolved": "12%"}, "Young's modulus": {"bar": "missed, with an error in a change of 21% (23% among films), against a bar of 11% and 64% for predicting no change", "least_change_taken_as_resolved": "26%"}, "refractive index": {"bar": "missed, with an error in a change of 4.1% among films, against a bar of 3.5% and 19% for predicting no change", "least_change_taken_as_resolved": "7%"}, "dielectric constant κ": {"bar": "missed, with an error in a change of 37% (45% among films), against a bar of 15% and 90% for predicting no change", "least_change_taken_as_resolved": "57%"}, "Tauc gap": {"bar": "missed, with an error in a change of 23%, against a bar of 9% and 39% for predicting no change", "least_change_taken_as_resolved": "26%"}, "mean bond length": {"bar": "missed, with an error in a change of 2.7% among films, against a bar of 2% and 22% for predicting no change", "least_change_taken_as_resolved": "4%"}, "mean coordination number": {"bar": "missed, with an error in a change of 13% (15% among films), against a bar of 10% and 69% for predicting no change", "least_change_taken_as_resolved": "17%"}}}, "atoms_in_the_cell": {"Ga": 5, "Ge": 5, "O": 70, "Ta": 21}, "density_g_per_cm3": 6.534, "youngs_modulus_gpa": 84.548, "mean_coordination": 5.226, "mean_bond_length_angstrom": 1.912, "formation_energy_ev_per_atom": -2.687, "static_dielectric_constant": 13.563, "refractive_index": 1.973, "tauc_gap_ev": 4.646, "bulk_modulus_gpa": 67.307, "shear_modulus_gpa": 32.754, "electronic_dielectric_constant": 3.754, "hse06_gap_between_levels_at_gamma_ev": 4.759, "failures": [], "structure_from_the_learned_potential": {"cubic_cell_side_angstrom": 11.301, "positions_angstrom": {"Ga": [[7.15, 2.318, 9.515], [2.877, 7.099, 1.464], [5.893, 1.747, 6.803], [6.19, 4.854, 7.913], [10.136, 9.282, 10.361]], "Ge": [[1.749, 6.475, 6.023], [1.852, 9.336, 9.444], [4.679, 2.022, 3.997], [8.658, 5.179, 3.757], [7.786, 9.629, 1.229]], "O": [[6.23, 1.508, 3.448], [6.657, 0.012, 6.905], [6.4, 5.862, 0.995], [8.168, 3.89, 2.576], [6.701, 9.391, 11.178], [1.797, 2.009, 7.325], [5.142, 10.127, 9.292], [4.975, 5.82, 8.939], [4.661, 8.125, 1.219], [10.387, 3.268, 6.79], [5.161, 7.626, 4.231], [4.116, 6.048, 2.489], [10.098, 10.405, 8.983], [0.652, 1.826, 2.538], [3.332, 1.118, 3.3], [7.455, 2.305, 5.912], [7.906, 5.368, 7.526], [7.576, 11.242, 1.784], [2.012, 3.534, 4.544], [4.133, 10.988, 0.344], [1.43, 7.362, 8.966], [2.684, 3.749, 1.47], [0.876, 7.853, 5.488], [4.473, 1.842, 5.697], [3.107, 6.812, 7.154], [7.188, 8.432, 2.338], [9.039, 1.629, 3.675], [3.065, 6.07, 11.202], [10.452, 8.862, 3.48], [1.04, 10.519, 3.219], [4.179, 1.162, 8.18], [0.796, 2.287, 10.63], [0.662, 9.227, 10.727], [9.489, 9.439, 6.276], [1.55, 5.903, 2.325], [9.245, 5.385, 0.659], [0.207, 3.811, 1.102], [3.315, 2.663, 10.559], [9.258, 1.965, 0.9], [8.252, 1.05, 8.844], [7.58, 9.377, 8.214], [2.297, 4.68, 9.201], [9.449, 9.494, 0.752], [5.513, 5.219, 6.175], [1.577, 9.798, 7.762], [9.71, 7.555, 9.957], [9.556, 0.618, 6.439], [6.11, 3.043, 8.12], [3.386, 8.433, 10.006], [0.125, 1.836, 5.004], [4.106, 10.277, 6.771], [2.985, 6.043, 4.819], [0.52, 5.55, 10.795], [6.683, 2.788, 1.045], [5.574, 7.978, 6.948], [10.474, 6.953, 7.36], [11.012, 7.557, 1.238], [1.979, 8.674, 1.734], [9.22, 6.635, 5.252], [10.255, 4.869, 8.688], [7.154, 6.044, 3.596], [9.05, 4.223, 5.162], [0.767, 5.094, 6.41], [4.542, 3.7, 3.513], [7.582, 3.965, 10.167], [5.87, 1.329, 10.346], [1.966, 0.102, 5.611], [0.012, 11.165, 0.952], [2.562, 11.095, 9.504], [10.242, 5.601, 3.161]], "Ta": [[0.241, 9.359, 1.811], [1.787, 3.875, 11.043], [5.925, 7.012, 2.537], [5.804, 9.761, 7.61], [9.199, 2.151, 5.465], [4.812, 9.394, 11.095], [2.912, 4.597, 3.142], [4.081, 1.06, 10.085], [7.587, 4.469, 0.672], [10.993, 5.706, 1.435], [10.297, 8.203, 5.246], [2.683, 0.063, 7.352], [1.562, 0.813, 3.887], [10.998, 6.483, 9.251], [8.754, 10.864, 7.812], [7.697, 1.756, 2.273], [9.596, 5.263, 6.881], [0.938, 3.096, 6.145], [11.092, 1.74, 0.895], [3.199, 6.294, 9.337], [4.671, 6.771, 5.82]]}}, "structure_relaxed_by_dft": {"cubic_cell_side_angstrom": 11.269, "positions_angstrom": {"Ga": [[7.142, 2.324, 9.522], [2.873, 7.085, 1.48], [5.848, 1.708, 6.802], [6.204, 4.828, 7.942], [10.081, 9.259, 10.331]], "Ge": [[1.732, 6.465, 6.008], [1.835, 9.303, 9.405], [4.654, 2.005, 3.966], [8.629, 5.192, 3.767], [7.752, 9.607, 1.248]], "O": [[6.2, 1.488, 3.401], [6.664, 11.244, 6.89], [6.426, 5.939, 1.014], [8.102, 3.922, 2.563], [6.682, 9.322, 11.162], [1.808, 1.981, 7.33], [5.129, 10.096, 9.286], [4.966, 5.82, 8.922], [4.631, 8.126, 1.276], [10.348, 3.23, 6.8], [5.117, 7.624, 4.271], [4.125, 6.021, 2.501], [10.097, 10.388, 8.948], [0.583, 1.844, 2.516], [3.3, 1.151, 3.218], [7.405, 2.274, 5.879], [7.911, 5.337, 7.492], [7.571, 11.25, 1.716], [2.014, 3.468, 4.536], [4.117, 10.96, 0.366], [1.427, 7.372, 8.935], [2.703, 3.725, 1.473], [0.885, 7.841, 5.424], [4.438, 1.777, 5.663], [3.092, 6.791, 7.151], [7.154, 8.469, 2.419], [9.006, 1.634, 3.632], [3.086, 6.031, 11.188], [10.399, 8.819, 3.475], [0.977, 10.518, 3.206], [4.204, 1.136, 8.142], [0.825, 2.276, 10.559], [0.646, 9.205, 10.701], [9.39, 9.396, 6.256], [1.557, 5.886, 2.329], [9.247, 5.352, 0.622], [0.245, 3.804, 1.055], [3.352, 2.671, 10.509], [9.205, 2.048, 0.836], [8.254, 1.076, 8.819], [7.581, 9.344, 8.275], [2.271, 4.68, 9.148], [9.416, 9.449, 0.771], [5.514, 5.153, 6.18], [1.558, 9.784, 7.715], [9.634, 7.529, 9.915], [9.552, 0.596, 6.404], [6.085, 3.011, 8.112], [3.377, 8.395, 9.988], [0.108, 1.82, 4.997], [4.124, 10.193, 6.754], [2.977, 5.979, 4.829], [0.546, 5.578, 10.77], [6.632, 2.827, 1.009], [5.601, 7.89, 6.988], [10.466, 6.952, 7.316], [10.972, 7.542, 1.243], [1.968, 8.667, 1.732], [9.191, 6.577, 5.221], [10.265, 4.854, 8.667], [7.101, 6.038, 3.65], [9.058, 4.183, 5.137], [0.729, 5.073, 6.366], [4.561, 3.708, 3.544], [7.487, 4.036, 10.094], [5.885, 1.278, 10.331], [2.005, 0.12, 5.551], [11.248, 11.153, 0.926], [2.575, 11.049, 9.467], [10.219, 5.567, 3.144]], "Ta": [[0.228, 9.35, 1.8], [1.826, 3.862, 10.997], [5.891, 7.03, 2.581], [5.816, 9.689, 7.614], [9.157, 2.134, 5.436], [4.787, 9.361, 11.084], [2.918, 4.573, 3.149], [4.091, 1.035, 10.058], [7.557, 4.507, 0.657], [10.979, 5.695, 1.426], [10.252, 8.17, 5.247], [2.7, 0.045, 7.295], [1.534, 0.851, 3.847], [10.962, 6.487, 9.229], [8.728, 10.843, 7.787], [7.668, 1.79, 2.233], [9.603, 5.225, 6.846], [0.935, 3.063, 6.148], [11.044, 1.765, 0.84], [3.193, 6.293, 9.32], [4.67, 6.714, 5.848]]}}, "run_times": ["melt and quench on the learned potential PET-MAD-S 1.6 (with VASP's single points, to correct its pressure), 6 runs (97 to 101 atoms): 4,958 to 9,546 s each on 4 vCPUs (AMD EPYC, Intel Xeon).", "r²SCAN+rVV10 relaxation in VASP, 6 runs (97 to 101 atoms): 703 to 3,094 s each on 16 vCPUs (AMD EPYC, Intel Xeon).", "r²SCAN response to a field in VASP, 4 runs (97 to 101 atoms): 1,637 to 3,015 s each on 16 vCPUs (AMD EPYC, Intel Xeon).", "r²SCAN+rVV10 force constants in VASP, 4 runs (97 to 101 atoms): 938 to 1,750 s each on 16 vCPUs (AMD EPYC).", "r²SCAN+rVV10 elastic constants in VASP, 6 runs (97 to 101 atoms): 1,630 to 2,678 s each on 16 vCPUs (AMD EPYC, Intel Xeon).", "HSE06 levels in VASP, 4 runs (97 to 101 atoms): 162 to 430 s each on 16 vCPUs (AMD EPYC, Intel Xeon).", "r²SCAN optical spectrum in VASP, 4 runs (97 to 101 atoms): 822 to 1,016 s each on 16 vCPUs (AMD EPYC, Intel Xeon)."]}